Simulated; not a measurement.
{"formula": "Cs2AgSbCl6", "space_group": "Fm-3m", "property": "relaxed structure and ground state", "method": {"name": "PBE", "program": "VASP 6.6.1", "in_general": "The crystal is relaxed with density functional theory in VASP, a plane-wave PAW code, using PBE, a GGA functional, with spin. DFT starts from a learned potential's guess (PET-MAD or PET-OMat) where that lies near the starting structure, and from the starting structure too where the guess goes far. A few collinear magnetic orders are tried wherever a moment survives, and the relaxation keeps the starting symmetry unless such an order lowers it. All this is at 0 K, for perfectly ordered crystals, without zero-point energy, spin–orbit coupling, a Hubbard U or long-range dispersion forces. VASP gives the energies, forces and stresses, and our own optimiser moves the atoms and the cell, with the stress corrected for the finite cutoff."}, "structure": {"cell": {"a": 10.844}, "sites": [["Cs", "8c", 0.25, 0.25, 0.25], ["Ag", "4a", 0, 0, 0], ["Sb", "4b", 0.5, 0.5, 0.5], ["Cl", "24e", 0.2531, 0, 0]], "relaxed_in": "PBE", "starting_structure": "a measured one from the Crystallography Open Database", "before_relaxation": {"space_group": "Fm-3m", "cell": {"a": 10.664}, "sites": [["Cs", "8c", 0.25, 0.25, 0.25], ["Ag", "4a", 0, 0, 0], ["Sb", "4b", 0.5, 0.5, 0.5], ["Cl", "24e", 0.2537, 0, 0]]}}, "values": {"volume_Å3_per_atom": 31.88, "density_g_per_cm3": 3.69, "formation_energy_eV_per_atom": -1.328, "band_gap_eV": 1.38, "least_direct_gap_eV": 2.35, "magnetic_order": "none"}, "measured": ["Measured at 213 K: a = 10.664 Å (Tran et al., Materials Horizons, 2017; COD 1546185). The relaxed volume is 5.2% larger. In the measured cell, the relaxed fractional coordinates put every atom within 0.01 Å of its measured place."], "notes_on_the_results": {"notes": ["Relaxed Cs₂AgSbCl₆: space group Fm-3m, 10 atoms in the primitive cell, 31.88 Å³ per atom, 3.69 g/cm³", "Neighbours: Cs has 12 Cl at 3.83 Å [CsCl₁₂ cuboctahedron]. Ag has 6 Cl at 2.74 Å [AgCl₆ octahedron]. Sb has 6 Cl at 2.68 Å [SbCl₆ octahedron]. Cl has 1 Sb at 2.68 Å, 1 Ag at 2.74 Å (Sb–Cl–Ag 180°) and 4 Cs at 3.83 Å.", "Formation energy: −1.328 eV per atom, from bcc Cs (space group Im-3m), fcc Ag (space group Fm-3m), rhombohedral Sb (space group R-3m) and Cl₂ molecules.", "Magnetism: no moments survive from a start with parallel spins.", "Band gap (PBE): 1.38 eV, indirect, from X to L. The least direct gap is 2.35 eV, at a point near k = (0.75, 0.5, 0.25). Here k is in the reciprocal axes of the conventional cell."]}, "run_times": {"this_calculation": ["VASP, PBE single point, 2 runs (10 atoms): 38 s (4×4×4 k-mesh) and 48 s (16 k-points, spin-polarised, light settings) on 16 vCPUs.", "The learned potential PET-OMat, finite-difference Hessian to precondition DFT's relaxation (10 atoms): 8 s on 4 vCPUs (Intel Xeon).", "VASP, PBE relaxation (10 atoms, 16 k-points, 3 steps): 52 s on 16 vCPUs (Intel Xeon).", "VASP, PBE single point with band energies (10 atoms, 3×3×3 k-mesh, bands at 49 k-points): 1.7 min on 16 vCPUs (AMD EPYC).", "Together these used 65 vCPU-minutes."]}}